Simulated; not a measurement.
{"formula": "C16H28O2S2Si4", "space_group": "P-1", "property": "effective masses", "method": {"name": "r²SCAN+rVV10 without spin–orbit coupling or phonons, as the bare bands' conductivity masses, averaged over each edge's carriers at 300 K", "program": "The DFT code and BoltzTraP2 26.3.1"}, "notes": ["A carrier's mass is the harmonic mean over directions.", "The distance to the next band is the least at one k-point, among the states within 0.1 eV of the edge.", "A density-of-states mass gives the effective density of states at 300 K, and can lie under the conductivity mass where a band isn't parabolic.", "Values are capped at 50 mₑ. A heavier mass is only rough, and the interpolation's noise can make it far too light.", "Coordinates of k are in the reciprocal axes of the conventional cell.", "The remaining notes are on the crystal's structure and ground state.", "In a crystal of molecules, the gap in r²SCAN+rVV10 was typically 35 to 45% narrower than by G₀W₀ in our tests."], "values": {"electron_mass_mₑ": 17, "electron_masses_by_direction_mₑ": {"at 3° from b": 7.3, "at 24° from the normal to the bc plane": 44, "at 12° from [1−11]": "over 50"}, "electron_density_of_states_mass_mₑ": 12, "effective_density_of_conduction_states_at_300_K_per_cm3": 1.1e+21, "conduction_bottom_at": "zone-boundary point k = (0, 0.5, 0.5)", "distance_to_the_next_conduction_band_eV": 0.07, "hole_mass_mₑ": 10, "hole_masses_by_direction_mₑ": {"at 4° from a": 4.6, "at 13° from the normal to the ac plane": 15, "normal to the ab plane": "over 50"}, "hole_density_of_states_mass_mₑ": 8.1, "effective_density_of_valence_states_at_300_K_per_cm3": 5.8e+20, "valence_top_at": "zone-boundary point k = (0.5, 0.5, 0)", "distance_to_the_next_valence_band_eV": 0.19}, "structure": {"cell": {"a": 6.631, "b": 8.067, "c": 11.296, "alpha": 73.63, "beta": 72.96, "gamma": 73.69}, "sites": [["H", "2i", -0.0198, 0.2994, 0.3584], ["H", "2i", 0.0033, 0.3437, 0.5699], ["H", "2i", 0.0733, 0.3712, 0.7774], ["H", "2i", 0.1312, 0.2156, 0.2225], ["H", "2i", 0.1282, 0.0775, 0.3755], ["H", "2i", 0.1325, 0.8929, 0.2128], ["H", "2i", 0.1889, 0.5136, 0.9218], ["H", "2i", 0.1932, 0.8426, 0.0623], ["H", "2i", 0.2125, 0.2853, 0.9889], ["H", "2i", 0.2365, 0.7895, 0.746], ["H", "2i", 0.3402, 0.9745, 0.0906], ["H", "2i", 0.3612, 0.8472, 0.8427], ["H", "2i", 0.3554, 0.4078, 0.0299], ["H", "2i", 0.3443, 0.9813, 0.6909], ["Si", "2i", 0.366, 0.2885, 0.3241], ["Si", "2i", 0.4665, 0.6592, 0.1828], ["C", "2i", 0.1297, 0.2123, 0.3201], ["C", "2i", 0.1637, 0.325, 0.5841], ["C", "2i", 0.202, 0.3401, 0.6968], ["C", "2i", 0.2644, 0.8606, 0.1326], ["C", "2i", 0.302, 0.3914, 0.9519], ["C", "2i", 0.3495, 0.2882, 0.4918], ["C", "2i", 0.37, 0.8447, 0.745], ["C", "2i", 0.4184, 0.3139, 0.6938], ["O", "2i", 0.3411, 0.4946, 0.2412], ["S", "2i", 0.4308, 0.7303, 0.4504]], "relaxed_in": "r²SCAN+rVV10", "starting_structure": "a measured one from the Crystallography Open Database"}, "ground_state": {"method": "r²SCAN+rVV10", "program": "dft", "energy_above_hull_meV_per_atom": 119, "magnetic_order": "none"}, "notes_on_the_results": {"notes": ["The conduction band comes within 0.02 eV of its bottom at the zone-boundary point k = (0.5, 0.5, 0) too.", "Electrons, whose edge lies at the zone-boundary point k = (0, 0.5, 0.5): 7.31 mₑ at 3° from b, 43.5 at 24° from the normal to the bc plane and 53 at 12° from [1−11], with a harmonic mean of 16.8. Their band comes within 0.02 eV of that edge at the zone-boundary point k = (0.5, 0.5, 0), where the gap counts as direct. Their density-of-states mass, with all bands and valleys, is 12.5 mₑ. At the edge's own wavevector, the next band lies 0.21 eV higher. Among the states within 0.1 eV of the edge, that vertical distance falls to about 0.07 eV.", "Holes, whose edge lies at the zone-boundary point k = (0.5, 0.5, 0): 4.62 mₑ at 4° from a, 14.6 at 13° from the normal to the ac plane and 880 normal to the ab plane, with a harmonic mean of 10.5. Their density-of-states mass, with all bands and valleys, is 8.15 mₑ. At the edge's own wavevector, the next band lies 0.39 eV lower. Among the states within 0.1 eV of the edge, that vertical distance falls to about 0.19 eV."], "on_the_method": {"known_error": "We have no test on crystals of molecules or on bands as narrow as its electrons' and holes', whose masses depend strongly on the functional, and whose real carriers often hop as small polarons."}}, "run_times": {"this_property": ["r²SCAN+rVV10 single point with band energies, 5 runs (52 atoms, 18 k-points): from 7 s (bands at 1 k-point) to 33 s (bands at 320 k-points) on 16 vCPUs, summing to 1.8 min.", "BoltzTraP2, band interpolation and Boltzmann transport (52 atoms, 5 bands, 280 irreducible k-points): 2 s on 4 vCPUs (AMD EPYC).", "Together these used 29 vCPU-minutes."]}}